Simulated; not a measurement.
{"film": "amorphous Ga–Zn oxide (Ga:Zn = 1:1)", "defect": "one added H", "series": "Added H atoms in amorphous Ga–Zn oxide (Ga:Zn = 1:1), from site to site", "method": "Plane-wave PAW DFT in our DFT code, at the one k-point (¼, ¼, ¼) and at the film's own fixed lattice. r²SCAN found the structures, with the middle of a smooth cutoff at 330 eV in the searches and then at 540 eV. HSE06, DD-PBE0 and HISS are single points at those structures, at 510 eV. DD-PBE0 has 1/ε∞ = 0.306 of exact exchange, by the film's calculated ε∞, and HISS is a double range-separated hybrid. An even number of electrons was relaxed without spin, and then tested for a lower magnetic state in r²SCAN, but in the hybrids only at saddles with a narrow gap. \"HSE06, relaxed\" is no single point, but has each structure converged again in HSE06. At each charge DFT relaxed starting structures about the site, and for a full shell that stayed there a learned potential proposed more. The lowest form at the site was taken, which needn't be the lowest in the cell. Where hops were searched, it then settled, step by step, into any lower minimum that it reaches with its electrons kept, either over less than 0.2 eV or, if that minimum is no hop away, by a way no higher than its lowest hop. Values are for the settled form unless they say otherwise. H was searched throughout one sphere, of radius 3.5 Å about an O, so its forms lie at different places. At +1 it's a hydroxyl. At −1 it was searched as H⁻ on metal, and separately as a hydroxyl beside two electrons that metals trap within 4.2 Å of the H, and a level takes the lower of those in each method unless it says otherwise. That second search mostly began by drawing two metals together as the O between them made way. It had no learned potential, hops or settling, so how fast its form arises is unknown, and charge 0 wasn't started from it. A hop moves an O or H by over 1.5 Å to another site, or changes what an H is bonded to. It keeps any trapped electrons at every minimum and saddle on its way, and in r²SCAN has a barrier back of at least 0.15 eV. Its barrier is r²SCAN's highest saddle over the start, with no zero-point energy or correction for images. Where it has several, those within 0.1 eV of that one were tested too, and some lower ones, as where its prefactor is large. Its rate adds the waiting time over any of them that lengthens the wait by a quarter or more in some method. An untested one may still be the slowest. A rate is along that one way, and counts no time in any minimum but the start. A hop's end may fall further. A single hop may be undone, so these aren't the activation energies of diffusion. Climbing-image nudged elastic bands (NEBs) ran towards the likeliest neighbouring minima. A saddle was sought at each hump, and any that converged was relaxed down both sides, until saddles, or NEBs with no hump, joined the two ends, or a few rounds had run. The lowest hops found are given, with each sort of end in turn. Rates are from harmonic transition-state theory with quantum modes and no thermal expansion, times Skodje and Truhlar's tunnelling factor for a parabolic barrier. A prefactor is one saddle's rate divided by exp(−barrier/kT), so it includes the zero-point energy, which the barrier leaves out. Every method's rate has r²SCAN's prefactor, in which any other mode within 15 cm⁻¹ of zero counts as 15. The modes are the whole cell's, at the lower cutoff. Structures and charges are r²SCAN's. In, Ga and Zn count as bonded to O within 2.65, 2.35 and 2.5 Å, and to H within 2.45, 2.2 and 2.25. A bond to O is broken or made if it passes that by 0.15 Å on both sides. Coordinates are in Å from the O, the vacant site, the H or the middle of two H.", "film's_making": "The film is modelled by 8 cubic, periodic and stoichiometric cells of 162 atoms, with no surface and no hydrogen of their own. A learned potential cooled each from a melt, at 10 K/ps from 1,900 to 700 K, at no pressure. r²SCAN relaxed the cells to zero pressure, though a cube keeps a shear stress of about 1 GPa, and aged them: it put a vacancy (neutral, and +2) or a proton at each O, or a hydride beside each metal atom, relaxed, undid that and relaxed again, and kept any form that was over 0.04 eV lower with no O–O or metal–metal bond. A wider search can still find lower ones. A sputtered or ALD film isn't made so, and its structure may differ.", "known_errors": "At 34 sites r²SCAN's search was repeated with twice the effort and another seed. Of their 50 lowest barriers, 37 stayed within 0.05 eV. The rest moved by a median of 24%, and three several-fold, mostly as the defect began in another form. At the full cutoff and with opposite finite differences, 12 hops' r²SCAN prefactors moved by 0.08 of a decade (root mean square; 20%), but the harmonic approximation itself wasn't tested. Converged again in cells eight times as large, in r²SCAN at the lower cutoff, 61 barriers moved by 0.10 eV (root mean square; 12% of their mean), and most where the defect rearranges the film widely. Nine more had saddles whose filled level lay over r²SCAN's conduction edge or within 0.3 eV of it, and at least four of those ionised. Even with their electrons kept at the defect, the nine fell by 25% on average (17% in HSE06 at those structures), and two by over 75%. At the same structures, 31 r²SCAN barriers differed in VASP by 0.05 eV (root mean square; 6%). Against the RPA at the same structures, 36 barriers of defects with H were on average 12% lower in r²SCAN, and 7 to 8% in HSE06 and DD-PBE0, while HISS's scattered by 12%. For 24 of bare vacancies, the root mean square difference was 5% in HSE06 and DD-PBE0, 10% in r²SCAN and 14% in HISS. ", "lab_check": "We found no measurement of single hops in a film, or of H⁻'s, so only H⁺'s long-range diffusion was tested. For H⁺ in crystalline In₂O₃, HSE06's diffusivity at 450 °C was 6 times the measured one, within our bar of 30 times, but its activation energy was 44% (0.21 eV) too high, which misses our bar of 25%. In amorphous InGaZnO₄, HSE06's diffusivity (a geometric mean of eight cells) was off from four measured ones by a factor of 12 (from the logarithms' root mean square), within the bar of 30, being about 12 times too low at 100 °C and 19 times too high at 400. Its activation energy was 54% (0.44 eV) over the slope through those four, which misses the bar of 25%, and the other methods' were 46 to 68% over. The search was widened after the first comparison, in which HSE06 had a factor of 14 and 61%. The four are from one study, by way of a later paper's figure, of films rich in H whose ratio we took to be 1:1:1, and don't lie on one line: deuterium's slope up to 200 °C is 0.89 eV, and H's from 300 °C is 1.29. In crystalline ZnO, where we set no bar as measured slopes disagree, HSE06's diffusivity at 300 °C was about 85 times two measured ones, which traps may lower. Models of films' anneals and transistors' drift that were built on like calculations have missed their tests against measurements.", "cell": {"atoms": "Ga36 Zn36 O90", "side_Å": 12.71, "film's_density_g/cm³": 5.17}, "site": "cell 3, site 89, an O that was chosen at random, apart from its cell's others", "charges": [{"charge": "+1", "start": {"hydrogen_is": "a hydroxyl", "hydrogen": [{"nearest_O_Å": 0.994, "next_O_Å": 1.69, "between_those_O_Å": 2.68, "nearest_O's_metals": "Ga at 1.88 Å (5 O), Zn at 2.02 Å (4 O)", "Bader_charge_e": 0.6}]}, "search": "35 relaxations at neighbouring places, 38 NEBs and 44 saddles", "hops": [{"hop": "the proton moves to another O", "saddles_on_the_way": 1, "H_moves_Å": [1.56], "film's_change": {"furthest_move": "Zn by 0.98 Å", "move_over_0.5_Å": "1 Zn and 1 O", "bonds_broken": "2 Zn–O", "bonds_made": "2 Zn–O"}, "saddle": {"its_unstable_mode_moves_most": "O", "hydrogen": [{"nearest_O_Å": 1.016, "next_O_Å": 1.66, "between_those_O_Å": 2.66, "nearest_O's_metals": "Ga at 1.89 Å (4 O), Zn at 2.10 Å (4 O), Zn at 2.15 Å (4 O)", "Bader_charge_e": 0.62}], "moving_O's_metals": "Zn at 1.87 Å (4 O), Zn at 1.96 Å (4 O), Zn at 1.99 Å (4 O)", "atoms_within_3.5_Å_of_the_moving_O_xyz": "O 0.00 0.00 0.00; H -1.64 -0.24 0.17; Zn 0.48 -1.10 -1.43; Zn -0.33 1.73 0.87; Zn 0.03 -1.04 1.70; O -2.65 -0.26 0.08; O -0.78 0.59 2.48; Zn 2.32 1.33 -0.02; O 1.40 2.43 -1.18; O -0.68 -2.73 1.25; O -1.44 -2.13 -1.80; O 1.56 2.11 1.81; O 1.77 -2.47 -1.03; O -1.79 2.69 -0.05; O 1.04 -0.25 -3.10; O 1.66 -0.83 2.73; Zn -2.67 -0.59 -1.99", "imaginary_wavenumber_cm⁻¹": 95}, "end": {"hydrogen_is": "a hydroxyl", "hydrogen": [{"nearest_O_Å": 1.008, "next_O_Å": 1.59, "between_those_O_Å": 2.59, "nearest_O's_metals": "Zn at 1.92 Å (4 O), Zn at 2.04 Å (4 O), Zn at 2.11 Å (4 O)", "Bader_charge_e": 0.62}]}, "end_over_the_start_eV": {"r²SCAN": 0.21, "HSE06": 0.26, "DD-PBE0": 0.3, "HISS": 0.35, "HSE06, relaxed": 0.25}, "barrier_eV": {"r²SCAN": 0.5, "HSE06": 0.57, "DD-PBE0": 0.61, "HISS": 0.65, "HSE06, relaxed": 0.56}, "barrier's_range_across_methods": {"eV": 0.16, "percent_of_their_mean": 27}, "zero-point_change_eV": -0.07, "rates": {"100 °C": {"prefactor_THz": 86.0, "log10_of_the_rate_per_second": {"r²SCAN": 7.2, "HSE06": 6.3, "DD-PBE0": 5.7, "HISS": 5.1, "HSE06, relaxed": 6.3}, "range_in_decades": 2.1, "H's_rate_over_D's": 1.3}, "250 °C": {"prefactor_THz": 61.0, "log10_of_the_rate_per_second": {"r²SCAN": 9.0, "HSE06": 8.3, "DD-PBE0": 7.9, "HISS": 7.5, "HSE06, relaxed": 8.3}, "range_in_decades": 1.5, "H's_rate_over_D's": 1.2}, "400 °C": {"prefactor_THz": 51.0, "log10_of_the_rate_per_second": {"r²SCAN": 10.0, "HSE06": 9.5, "DD-PBE0": 9.2, "HISS": 8.8, "HSE06, relaxed": 9.5}, "range_in_decades": 1.2, "H's_rate_over_D's": 1.1}}}, {"hop": "the proton moves to another O", "saddles_on_the_way": 3, "H_moves_Å": [2.96], "film's_change": {"furthest_move": "Zn by 1.12 Å", "move_over_0.5_Å": "1 Zn", "bonds_broken": "1 Zn–O", "bonds_made": "2 Zn–O"}, "saddle": {"its_unstable_mode_moves_most": "H", "hydrogen": [{"nearest_O_Å": 1.193, "next_O_Å": 1.31, "between_those_O_Å": 2.48, "nearest_O's_metals": "Ga at 1.89 Å (4 O), Ga at 1.96 Å (4 O), Zn at 2.29 Å (4 O)", "Bader_charge_e": 0.61}], "atoms_within_3.5_Å_of_the_moving_H_xyz": "H 0.00 0.00 0.00; O 1.10 0.44 -0.13; O -1.02 -0.81 0.10; Ga 1.64 -0.69 1.29; Zn -1.28 -0.43 -1.92; Zn -0.11 -2.58 -0.51; O 0.19 -1.58 -2.20; O 0.66 0.01 2.64; Ga 1.52 2.29 0.40; O -0.17 2.53 1.15; Zn 1.81 -0.38 -2.15; Ga -0.66 1.26 2.46; O 1.35 -2.41 0.76; Ga -2.54 -1.08 1.21; O -2.29 0.46 2.30; O -2.27 1.13 -2.36", "imaginary_wavenumber_cm⁻¹": 1011}, "end": {"hydrogen_is": "a hydroxyl", "hydrogen": [{"nearest_O_Å": 0.982, "next_O_Å": 2.02, "between_those_O_Å": 2.85, "nearest_O's_metals": "Ga at 1.92 Å (4 O), Ga at 2.02 Å (4 O), Zn at 2.39 Å (4 O)", "Bader_charge_e": 0.6}]}, "end_over_the_start_eV": {"r²SCAN": 0.61, "HSE06": 0.66, "DD-PBE0": 0.68, "HISS": 0.7, "HSE06, relaxed": 0.66}, "barrier_eV": {"r²SCAN": 0.8, "HSE06": 0.87, "DD-PBE0": 0.92, "HISS": 0.98, "HSE06, relaxed": 0.87}, "barrier's_range_across_methods": {"eV": 0.18, "percent_of_their_mean": 21}, "zero-point_change_eV": -0.15, "rates": {"100 °C": {"prefactor_THz": 1600.0, "log10_of_the_rate_per_second": {"r²SCAN": 4.4, "HSE06": 3.4, "DD-PBE0": 2.8, "HISS": 1.9, "HSE06, relaxed": 3.4}, "range_in_decades": 2.5, "H's_rate_over_D's": 3.5}, "250 °C": {"prefactor_THz": 500.0, "log10_of_the_rate_per_second": {"r²SCAN": 7.0, "HSE06": 6.3, "DD-PBE0": 5.8, "HISS": 5.2, "HSE06, relaxed": 6.3}, "range_in_decades": 1.8, "H's_rate_over_D's": 2.6}, "400 °C": {"prefactor_THz": 270.0, "log10_of_the_rate_per_second": {"r²SCAN": 8.4, "HSE06": 7.9, "DD-PBE0": 7.5, "HISS": 7.1, "HSE06, relaxed": 7.9}, "range_in_decades": 1.4, "H's_rate_over_D's": 2.1}}}, {"hop": "the proton moves to another O", "saddles_on_the_way": 3, "H_moves_Å": [3.3], "film's_change": {"furthest_move": "Zn by 0.87 Å", "move_over_0.5_Å": "2 Zn, 1 Ga and 1 O", "bonds_broken": "1 Ga–O and 1 Zn–O", "bonds_made": "1 Zn–O"}, "saddle": {"its_unstable_mode_moves_most": "O", "hydrogen": [{"nearest_O_Å": 0.976, "next_O_Å": 2.33, "between_those_O_Å": 3.3, "nearest_O's_metals": "Ga at 1.95 Å (4 O), Zn at 2.10 Å (4 O), Zn at 2.17 Å (4 O)", "Bader_charge_e": 0.58}], "moving_O's_metals": "Ga at 1.78 Å (4 O), Zn at 1.90 Å (4 O)", "atoms_within_3.5_Å_of_the_moving_O_xyz": "O 0.00 0.00 0.00; Ga -1.72 0.20 0.41; Zn 0.71 -1.47 -0.98; H -0.60 -1.29 1.85; Ga 2.51 0.38 0.60; O -1.38 1.48 1.77; O 2.43 -1.35 0.03; Ga 0.31 2.20 1.85; O 1.71 1.06 2.09; O 1.25 -0.46 -2.61; O -2.54 -1.56 0.27; Zn 0.38 1.18 -2.73; O 2.53 1.59 -0.78; O -1.97 -0.69 -2.53; O -0.96 -1.88 2.54; O -3.14 1.02 -0.40; O 0.11 -3.21 -1.38", "imaginary_wavenumber_cm⁻¹": 76}, "end": {"hydrogen_is": "a hydroxyl", "hydrogen": [{"nearest_O_Å": 0.969, "next_O_Å": 2.51, "between_those_O_Å": 2.81, "nearest_O's_metals": "Ga at 1.96 Å (4 O), Zn at 2.12 Å (4 O), Zn at 2.16 Å (4 O)", "Bader_charge_e": 0.57}]}, "end_over_the_start_eV": {"r²SCAN": 0.8, "HSE06": 0.79, "DD-PBE0": 0.77, "HISS": 0.78, "HSE06, relaxed": 0.79}, "barrier_eV": {"r²SCAN": 1.01, "HSE06": 1.03, "DD-PBE0": 1.02, "HISS": 1.04, "HSE06, relaxed": 1.03}, "barrier's_range_across_methods": {"eV": 0.03, "percent_of_their_mean": 3}, "zero-point_change_eV": 0.0, "rates": {"100 °C": {"prefactor_THz": 13.0, "log10_of_the_rate_per_second": {"r²SCAN": -0.5, "HSE06": -0.8, "DD-PBE0": -0.7, "HISS": -1.0, "HSE06, relaxed": -0.8}, "range_in_decades": 0.4, "H's_rate_over_D's": 1.0}, "250 °C": {"prefactor_THz": 14.0, "log10_of_the_rate_per_second": {"r²SCAN": 3.4, "HSE06": 3.3, "DD-PBE0": 3.3, "HISS": 3.1, "HSE06, relaxed": 3.2}, "range_in_decades": 0.3, "H's_rate_over_D's": 1.0}, "400 °C": {"prefactor_THz": 15.0, "log10_of_the_rate_per_second": {"r²SCAN": 5.6, "HSE06": 5.5, "DD-PBE0": 5.5, "HISS": 5.4, "HSE06, relaxed": 5.5}, "range_in_decades": 0.2, "H's_rate_over_D's": 1.0}}}]}, {"charge": "−1", "start": {"hydrogen_is": "H on metal", "hydrogen": [{"nearest_O_Å": 2.543, "its_metals": "Zn at 1.74 Å (3 O), Zn at 1.79 Å (4 O)", "Bader_charge_e": -0.47}]}, "search": "40 relaxations at neighbouring places, 17 NEBs and 26 saddles", "ionising": "It can give electrons to the conduction band, as it becomes a hydroxyl. In r²SCAN the lowest such way found has its top 1.75 eV over the start. That is only an upper bound, and has no rate, since the band lies well over its true edge at this k-point.", "hops": [{"hop": "H moves among the metals", "saddles_on_the_way": 2, "H_moves_Å": [2.1], "film's_change": {"furthest_move": "O by 1.68 Å", "move_over_0.5_Å": "3 O and 1 Zn", "bonds_broken": "4 Zn–O", "bonds_made": "3 Zn–O"}, "saddle": {"its_unstable_mode_moves_most": "O", "hydrogen": [{"nearest_O_Å": 2.58, "its_metals": "Zn at 1.61 Å (3 O), Zn at 1.98 Å (4 O)", "Bader_charge_e": -0.42}], "moving_O's_metals": "Zn at 1.88 Å (4 O), Zn at 1.89 Å (4 O), Zn at 2.03 Å (4 O)", "atoms_within_3.5_Å_of_the_moving_O_xyz": "O 0.00 0.00 0.00; Zn 1.08 1.53 0.06; Zn -0.92 -1.47 0.76; Zn 0.27 -0.47 -1.95; H 1.56 -1.72 -1.11; Zn 1.64 -2.25 0.40; Zn -1.24 1.81 1.87; O -1.48 0.48 -2.43; O 0.58 2.29 1.83; O -2.52 -1.66 -0.28; O 0.46 2.51 -1.69; Zn -2.87 0.08 -1.05; O -0.20 -3.35 0.15; Ga -1.21 2.25 -2.35", "imaginary_wavenumber_cm⁻¹": 124}, "end": {"hydrogen_is": "H on metal", "hydrogen": [{"nearest_O_Å": 2.571, "its_metals": "Zn at 1.64 Å (3 O), Zn at 1.79 Å (3 O)", "Bader_charge_e": -0.42}]}, "end_over_the_start_eV": {"r²SCAN": 0.44, "HSE06": 0.56, "DD-PBE0": 0.59, "HISS": 0.55, "HSE06, relaxed": 0.55}, "barrier_eV": {"r²SCAN": 0.82, "HSE06": 0.93, "DD-PBE0": 0.97, "HISS": 0.95, "HSE06, relaxed": 0.94}, "barrier's_range_across_methods": {"eV": 0.15, "percent_of_their_mean": 16}, "zero-point_change_eV": -0.03, "rates": {"100 °C": {"prefactor_THz": 37.0, "log10_of_the_rate_per_second": {"r²SCAN": 2.5, "HSE06": 1.0, "DD-PBE0": 0.5, "HISS": 0.7, "HSE06, relaxed": 0.9}, "range_in_decades": 2.0, "H's_rate_over_D's": 1.0}, "250 °C": {"prefactor_THz": 38.0, "log10_of_the_rate_per_second": {"r²SCAN": 5.7, "HSE06": 4.6, "DD-PBE0": 4.3, "HISS": 4.4, "HSE06, relaxed": 4.6}, "range_in_decades": 1.4, "H's_rate_over_D's": 1.0}, "400 °C": {"prefactor_THz": 38.0, "log10_of_the_rate_per_second": {"r²SCAN": 7.5, "HSE06": 6.6, "DD-PBE0": 6.3, "HISS": 6.5, "HSE06, relaxed": 6.6}, "range_in_decades": 1.1, "H's_rate_over_D's": 1.0}}}, {"hop": "H moves among the metals", "saddles_on_the_way": 4, "H_moves_Å": [3.9], "film's_change": {"furthest_move": "Zn by 1.22 Å", "move_over_0.5_Å": "1 Zn and 2 O", "bonds_broken": "3 Zn–O", "bonds_made": "1 Ga–O and 3 Zn–O"}, "saddle": {"its_unstable_mode_moves_most": "H", "hydrogen": [{"nearest_O_Å": 2.022, "its_metals": "Zn at 1.61 Å (3 O), Zn at 1.64 Å (4 O)", "Bader_charge_e": -0.38}], "atoms_within_3.5_Å_of_the_moving_H_xyz": "H 0.00 0.00 0.00; Zn -1.32 -0.71 -0.59; Zn 0.91 0.59 -1.24; O -0.81 0.22 1.84; Zn 1.04 1.01 1.79; O -0.84 0.09 -2.38; O 1.68 1.93 0.14; O 2.20 -0.99 -1.06; O -0.77 -2.68 -0.35; Zn -2.05 1.62 1.47; Zn 1.25 -2.70 -1.14; O 2.35 -0.39 2.16; Ga 3.12 -0.77 0.53; Ga -0.92 -0.98 3.18; O -3.18 -1.13 -0.83", "imaginary_wavenumber_cm⁻¹": 125}, "end": {"hydrogen_is": "H on metal", "hydrogen": [{"nearest_O_Å": 2.375, "its_metals": "Ga at 1.66 Å (4 O), Zn at 1.95 Å (4 O)", "Bader_charge_e": -0.46}]}, "end_over_the_start_eV": {"r²SCAN": 0.63, "HSE06": 0.64, "DD-PBE0": 0.64, "HISS": 0.63, "HSE06, relaxed": 0.64}, "barrier_eV": {"r²SCAN": 0.92, "HSE06": 0.91, "DD-PBE0": 0.91, "HISS": 0.84, "HSE06, relaxed": 0.91}, "barrier's_range_across_methods": {"eV": 0.08, "percent_of_their_mean": 9}, "zero-point_change_eV": 0.05, "other_saddles_that_slow_it": [{"over_r²SCAN's_highest_eV": {"r²SCAN": -0.04, "HSE06": -0.05, "DD-PBE0": -0.04, "HISS": 0.02}, "imaginary_wavenumber_cm⁻¹": 15, "zero-point_change_eV": 0.01, "prefactor_THz": {"100 °C": 2.1, "250 °C": 2.4, "400 °C": 2.5}}], "rates": {"100 °C": {"prefactor_THz": 1.1, "log10_of_the_rate_per_second": {"r²SCAN": -0.4, "HSE06": -0.3, "DD-PBE0": -0.3, "HISS": 0.4, "HSE06, relaxed": -0.3}, "range_in_decades": 0.8, "H's_rate_over_D's": 0.9}, "250 °C": {"prefactor_THz": 1.7, "log10_of_the_rate_per_second": {"r²SCAN": 3.3, "HSE06": 3.4, "DD-PBE0": 3.4, "HISS": 3.8, "HSE06, relaxed": 3.3}, "range_in_decades": 0.5, "H's_rate_over_D's": 0.9}, "400 °C": {"prefactor_THz": 2.1, "log10_of_the_rate_per_second": {"r²SCAN": 5.3, "HSE06": 5.4, "DD-PBE0": 5.4, "HISS": 5.7, "HSE06, relaxed": 5.4}, "range_in_decades": 0.4, "H's_rate_over_D's": 1.0}}, "notes": ["Its rates, and H's over D's (in r²SCAN), count the other saddle given too, while the barrier and the prefactor beside them are those of r²SCAN's highest alone. A height over it is from single points at both saddles, as the search left them, with spin tested only at a narrow gap. Relaxed HSE06 takes HSE06's."]}]}], "note_on_the_runs": "A run of rough relaxations has up to four, with the time of all and the steps of the longest.", "run_times": ["rough r²SCAN relaxations of a search, in our DFT code, 22 runs (163 atoms): 84 to 2,521 s each on 4 vCPUs (AMD EPYC, Intel Xeon).", "rough r²SCAN bands, with their saddles and descents, in our DFT code, 54 runs (163 atoms): 253 to 9,065 s each on 4 vCPUs (AMD EPYC, Intel Xeon).", "r²SCAN saddle search and single point, in our DFT code, 6 runs (163 atoms): 200 to 750 s each on 8 vCPUs (AMD EPYC, Intel Xeon).", "single points in HSE06, DD-PBE0, HISS, with the search for lower states, in our DFT code, 10 runs (163 atoms): 36 to 77 s each on one H100.", "HSE06 saddle search and single point, in our DFT code, 5 runs (163 atoms): 24 to 39 s each on one H100.", "r²SCAN relaxation and single point, in our DFT code, 5 runs (163 atoms): 147 to 405 s each on 8 vCPUs (AMD EPYC, Intel Xeon).", "HSE06 relaxation and single point, in our DFT code, 5 runs (163 atoms): 21 to 40 s each on one H100.", "the whole cell's rough r²SCAN force constants, by finite differences, in our DFT code, 8 runs (163 atoms): 159 to 233 s each on one H100.", "rough r²SCAN bands, with their saddles and descents, in our DFT code (163 atoms): 1,560 s on 8 vCPUs (Intel Xeon).", "single points in r²SCAN, HSE06, DD-PBE0, HISS, with the search for lower states, in our DFT code, 2 runs (163 atoms): 48 to 59 s each on one H100."]}